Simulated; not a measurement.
{"formula": "CaTaRh", "space_group": "P4/nmm", "property": "electric field gradients and quadrupole couplings", "method": {"name": "r²SCAN", "program": "dft", "known_error": "In our tests on 74 crystals, 83 quadrupole couplings of various elements lay typically 10% from the measured ones, and within 25% four times in five, though small ones can be far off."}, "notes": ["The gradients are for atoms at rest. Vzz is the tensor's principal value of largest size. A coupling is the size of eQVzz/h, for the isotope's tabulated quadrupole moment Q (Stone, IAEA, INDC(NDS)-0833, 2021).", "Spin–orbit coupling is left out, which can move the gradients at and beside Ta. In our tests it moved some heavy elements' by next to nothing, and Bi's in Bi₂Se₃ by over half."], "caution": "Some of these results are doubtful; see the notes after them.", "structure": {"origin_choice": 2, "cell": {"a": 4.466, "c": 7.008}, "sites": [["Ca", "2c", 0.25, 0.25, 0.3609], ["Ta", "2a", 0.75, 0.25, 0], ["Rh", "2c", 0.25, 0.25, 0.8255]], "relaxed_in": "r²SCAN", "starting_structure": "a calculated one from the Alexandria database"}, "values": {"sites": {"Ca": {"Vzz_1e21_V_per_m2": -1.23, "asymmetry": 0.0, "Vzz_axis": "along c (towards a neighbouring Rh)", "isotope": "43Ca", "quadrupole_coupling_size_MHz": 1.21, "highest_NQR_line_MHz": 0.26}, "Ta": {"Vzz_1e21_V_per_m2": 18.9, "asymmetry": 0.0, "isotope": "181Ta", "quadrupole_coupling_size_MHz": 1447, "highest_NQR_line_MHz": 310}, "Rh": {"Vzz_1e21_V_per_m2": -10.0, "asymmetry": 0.0}}}, "ground_state": {"method": "r²SCAN", "program": "dft", "energy_above_hull_meV_per_atom": 70, "magnetic_order": "none"}, "notes_on_the_results": {"notes": ["At Ta and Rh, a coarser mesh of k-points may change the gradient by up to a quarter, or by 0.04 × 10²¹ V/m² where it is small."]}, "run_times": {"this_property": ["r²SCAN single point with electric field gradients (6 atoms, 2,704 k-points): 10 s on 16 vCPUs (AMD EPYC).", "r²SCAN single point with electric field gradients (6 atoms, 1,372 k-points): 19 s on 4 vCPUs (AMD EPYC).", "Together these used 3.9 vCPU-minutes."]}}